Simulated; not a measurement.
{"formula": "K4(O2)6Br", "space_group": "Im-3", "property": "relaxed structure and formation energy", "method": {"name": "r²SCAN", "program": "dft", "known_error": "On oxides and halides in our tests, it missed measured formation enthalpies by 0.07 eV per atom and volumes by 1% on average. Its competing phases and elements may have used any of our builds. Put on one zero, their energies agreed within 0.13 meV per atom in nine of ten, but about one magnetic run in fifty ended in another state."}, "notes": ["A learned potential took the relaxation's first steps, and DFT finished it. No distortion of lower symmetry was looked for, except any that an order of spins or orbitals brings, so the crystal may be unstable against one.", "The hull is built from a list of measured and predicted phases of these elements, in the same method. Most of those were relaxed by a learned potential and then loosely by DFT, which in a few left the potential's cell as it was.", "The formation energy is relative to bcc K, solid Br₂ and O₂ molecules.", "Our list of phases has no other structure of this formula, so none was compared.", "r²SCAN can choose the wrong magnetic order, or give one to a crystal that really has none."], "caution": "Some of these results are doubtful; see the notes after them.", "values": {"formation_energy_eV_per_atom": -0.705, "energy_above_hull_meV_per_atom": 39, "cohesive_energy_eV_per_atom": 2.99, "band_gap_eV": 0.62, "gap_is_direct": true, "least_direct_gap_eV": 0.62, "density_g_per_cm3": 2.4, "volume_Å3_per_atom": 17.41, "magnetic_order": "ferrimagnetic", "kind_of_order_is_decided_in_this_method": false, "net_moment_μB_per_formula_unit": 1.0, "dimensions_of_bonding": 3, "is_polar": false, "nearest_neighbours_Å": {"O–O": 1.26, "K–O": 2.78, "K–Br": 3.64}, "neighbours": {"K": "6 O at 2.78 Å and 2 Br at 3.64 Å [KO₆Br₂ cube; 6 more O at 3.61 Å]", "Br": "8 K at 3.64 Å", "O": "1 O at 1.26 Å and 2 K at 2.78 Å"}, "lowest_mixture_of_other_formulas": [{"formula": "KO2", "space_group": "Immm", "share_of_atoms": 0.529, "formation_energy_eV_per_atom": -0.945, "structure_is_by_analogy": true}, {"formula": "O2", "space_group": "C2/m", "share_of_atoms": 0.353, "formation_energy_eV_per_atom": -0.028, "structure_is_from": "the Materials Project"}, {"formula": "KBr", "space_group": "Fm-3m", "share_of_atoms": 0.118, "formation_energy_eV_per_atom": -1.988, "structure_is_from": "the Materials Project"}], "energy_above_that_mixture_meV_per_atom": 39}, "structure": {"cell": {"a": 8.397}, "sites": [["K", "8c", 0.25, 0.25, 0.25], ["Br", "2a", 0, 0, 0], ["O", "24g", 0, 0.1212, 0.4249]], "relaxed_in": "r²SCAN", "before_relaxation": {"source": "a calculated one from the Alexandria database", "space_group": "Im-3", "cell": {"a": 8.576}, "sites": [["K", "8c", 0.25, 0.25, 0.25], ["Br", "2a", 0, 0, 0], ["O", "24g", 0, 0.1201, 0.4251]]}}, "notes_on_the_results": {"notes": ["The relaxed crystal is itself among the listed phases, one from Alexandria.", "The magnetic order is undecided, since the lowest states are too close to rank with confidence.", "The gap depends on the order: in r²SCAN and on the same k-points, another state, with opposed spins and no net moment, has a gap that is 0.30 eV wider.", "The band gap is direct, at H. Both edges of the gap belong to the minority spin.", "Where a spin is spread over several atoms, as here, the gap in r²SCAN was typically about half of HSE06's in our tests."]}, "run_times": {"relaxation_and_ground_state": ["The learned potential PET-MAD, first guess at the structure, which DFT may not use (17 atoms): 25 s on 4 vCPUs (AMD EPYC).", "r²SCAN single point, 9 runs: from 9 s (17 atoms, 4×4×4 k-mesh, light settings) to 55 s (17 atoms, 4×4×4 k-mesh, spin-polarised, light settings) on 4 vCPUs (Intel Xeon), summing to 4.1 min.", "r²SCAN single point, 6 runs (spin-polarised): from 9 s (17 atoms, 6×6×6 k-mesh) to 21 s (34 atoms, 108 k-points) on 16 vCPUs (Intel Xeon), summing to 90 s.", "r²SCAN relaxation (17 atoms, 4×4×4 k-mesh, spin-polarised, 6 steps): 11 s on 16 vCPUs (Intel Xeon).", "r²SCAN single point with band energies, 2 runs (17 atoms, 6×6×6 k-mesh, spin-polarised): 26 s (bands at 6 k-points) and 41 s (bands at 95 k-points) on 16 vCPUs (Intel Xeon).", "Together these used 63 vCPU-minutes."]}}